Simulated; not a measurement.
{"formula": "BaCu4SbAs2", "space_group": "P4/mmm", "property": "Bader charges", "method": {"name": "r²SCAN, with Bader's analysis of the density", "program": "our DFT code", "known_error": "In our tests on over 100 crystals, our DFT code's and VASP's mean charges of an element differed by 0.01 e in the median, and by about 0.3 e at most, in perchlorates, where our DFT code's match a calculation with all the electrons."}, "notes": ["A Bader charge is not an oxidation state: in a salt it's usually smaller, and in an alloy it also counts how the atoms share the space.", "Our own script averages the atoms' charges, and gives any maximum of the density on a bond between two like atoms of a non-metal or metalloid to those atoms.", "Electrons between the atoms, as in an electride, count as an atom's unless the density has a maximum there.", "The values leave out spin–orbit coupling."], "values": {"mean_charges_e": {"Ba": 1.34, "Cu": 0.12, "Sb": -0.11, "As": -0.86}, "mean_basin_volumes_Å3": {"Ba": 26.2, "Cu": 14.7, "Sb": 24.3, "As": 25.3}}, "structure": {"cell": {"a": 4.15, "c": 9.286}, "sites": [["Ba", "1a", 0, 0, 0], ["Cu", "4i", 0, 0.5, 0.3233], ["Sb", "1b", 0, 0, 0.5], ["As", "2h", 0.5, 0.5, 0.1938]], "relaxed_in": "r²SCAN", "starting_structure": "a calculated one from the Alexandria database"}, "ground_state": {"method": "r²SCAN", "program": "our DFT code", "energy_above_hull_meV_per_atom": 36, "magnetic_order": "none"}, "run_times": {"this_property": ["Our DFT code, r²SCAN single point with Bader charges (8 atoms, 576 k-points): 29 s on 4 vCPUs (AMD EPYC)."]}}